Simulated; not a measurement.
{"material": "β-Ga₂O₃/β-Al₀.₂₅Ga₁.₇₅O₃ on β-Ga₂O₃(−201)", "family": "junctions of β-Ga₂O₃'s alloys", "design": {"substrate": "beta-Ga2O3", "face": "-201", "first": "beta-Ga2O3", "second": "beta-Al0.25Ga1.75O3"}, "junction": "β-Ga₂O₃/β-Al₀.₂₅Ga₁.₇₅O₃ on β-Ga₂O₃(−201)", "structure": "β-gallia", "substrate": "β-Ga₂O₃", "face": "(−201)", "method": {"program": "dft", "version": "0.2.0 for most permittivities and relaxations of superlattices", "settings": "PAW at 520 eV. Each layer is relaxed in r²SCAN as a strained bulk crystal. Its band edges are those of a dielectric-dependent hybrid, which is PBE0 with its share of exact exchange set once to the inverse of the layer's electronic permittivity in r²SCAN. r²SCAN adds the shifts from a finer k-mesh and from spin–orbit coupling. The potentials at the atoms of an r²SCAN superlattice line up the two layers, whose middles are held while the interfaces relax, and the barriers are the mean of its two interfaces'."}, "check_against_measurements": {"summary": "The barrier for electrons was compared with 10 measured junctions of β-(Al,Ga)₂O₃ on β-Ga₂O₃ (Bhuiyan et al., 2020, 2021 and 2023; Wakabayashi et al., 2018), each a valence offset from photoemission plus measured gaps, with up to 52% Al, which was rounded to eighths. Its mean error was 0.07 eV in a value and 0.12 eV in a change between two junctions, but nine of the ten come from one laboratory and are uncertain by 0.15 to 0.2 eV, and four are on (100), which isn't offered here since its calculated value depends by up to 0.2 eV on where the alloy's cell is cut. The barrier for holes, on which the type of alignment rests, failed its check, and the face's effect, alloys with In or more Al, other substrates and the gaps are unchecked.", "properties": {"barrier for electrons": {"bar": "met", "least_change_taken_as_resolved": "0.2 eV"}}, "failed": {"barrier for holes": "an error in a change of 0.133 eV, against a bar of 0.06 and 0.125 for predicting no change"}}, "warnings": "An alloy is one small ordered cell, the interfaces are undoped, and the atoms don't vibrate. Whether a layer could be grown, or would relax its strain, separate or take another structure, is untested.", "definitions": "The barrier for electrons is the second layer's conduction edge less the first's, and that for holes is the first's valence edge less the second's. Of the four methods, the last is the result, and the only one that the check against measurements speaks of. The substrate only sets the lattice in the plane. Strain is positive under tension, against a lattice that in an alloy is interpolated linearly between calculated ones.", "barriers_from_the_first_layer_into_the_second_eV": {"r²SCAN": {"electrons": 0.136, "holes": -0.004}, "HSE06": {"electrons": 0.123, "holes": -0.002}, "dielectric-dependent hybrid": {"electrons": 0.151, "holes": 0.046}, "that hybrid with spin–orbit coupling": {"electrons": 0.151, "holes": 0.046}}, "calculated_alignment": "between straddling and staggered, as one barrier is under 0.1 eV", "layers": [{"material": "β-Ga₂O₃", "is_an_ordered_model_of_an_alloy": false, "strains_along_the_cell_vectors_in_the_plane_percent": [0.0, 0.0], "principal_strains_in_the_plane_percent": [0.0, 0.0], "strain_along_the_growth_percent": -0.01, "mean_bonds_A": {"Ga–O": 1.998, "Ga–O in tetrahedra": 1.844}, "electronic_permittivity_r2scan": 3.77, "share_of_exact_exchange": 0.265, "orbitals_of_the_edges_r2scan": {"valence": {"O 2p": 0.986, "Ga 4p": 0.005, "Ga 3d": 0.007}, "conduction": {"O 2s": 0.318, "O 2p": 0.009, "Ga 4s": 0.66, "Ga 4p": 0.012}}, "gap_eV": {"r²SCAN": 3.023, "HSE06": 4.173, "dielectric-dependent hybrid": 5.05, "that hybrid with spin–orbit coupling": 5.05}, "structure_before_relaxing_A": {"symbols": ["O", "O", "O", "O", "O", "O", "O", "O", "O", "O", "O", "O", "Ga", "Ga", "Ga", "Ga", "Ga", "Ga", "Ga", "Ga"], "cell": [[14.736743, 0.0, 0.0], [0.0, 3.039, 0.0], [3.426622, 0.0, 4.690708]], "positions": [[3.293034, 0.0, 1.017884], [10.661405, 1.5195, 1.017884], [13.059038, 0.0, 1.031956], [5.690666, 1.5195, 1.031956], [8.21748, 0.0, 1.243038], [15.585851, 1.5195, 1.243038], [9.945886, 0.0, 3.44767], [2.577514, 1.5195, 3.44767], [5.104328, 0.0, 3.658752], [12.4727, 1.5195, 3.658752], [14.870332, 0.0, 3.672824], [7.50196, 1.5195, 3.672824], [5.031053, 0.0, 0.028144], [12.399424, 1.5195, 0.028144], [13.132313, 0.0, 4.662564], [5.763942, 1.5195, 4.662564], [14.729686, 0.0, 1.805923], [7.361314, 1.5195, 1.805923], [3.43368, 0.0, 2.884785], [10.802051, 1.5195, 2.884785]]}, "structure_after_relaxing_A": {"symbols": ["O", "O", "O", "O", "O", "O", "O", "O", "O", "O", "O", "O", "Ga", "Ga", "Ga", "Ga", "Ga", "Ga", "Ga", "Ga"], "cell": [[14.736743, 0.0, 0.0], [0.0, 3.039, 0.0], [3.426225, 0.0, 4.690446]], "positions": [[3.297421, 0.0, 1.017088], [10.665793, 1.5195, 1.017088], [13.067988, 0.0, 1.028597], [5.699616, 1.5195, 1.028597], [8.21696, 0.0, 1.236685], [15.585331, 1.5195, 1.236685], [9.946008, 0.0, 3.453761], [2.577637, 1.5195, 3.453761], [5.09498, 0.0, 3.661849], [12.463352, 1.5195, 3.661849], [14.865547, 0.0, 3.673358], [7.497175, 1.5195, 3.673358], [5.039426, 0.0, 0.014017], [12.407798, 1.5195, 0.014017], [13.123541, 0.0, 4.676429], [5.75517, 1.5195, 4.676429], [14.726074, 0.0, 1.811683], [7.357702, 1.5195, 1.811683], [3.436894, 0.0, 2.878763], [10.805266, 1.5195, 2.878763]]}}, {"material": "β-Al₀.₂₅Ga₁.₇₅O₃", "is_an_ordered_model_of_an_alloy": true, "strains_along_the_cell_vectors_in_the_plane_percent": [0.47, 0.53], "principal_strains_in_the_plane_percent": [0.47, 0.53], "strain_along_the_growth_percent": -0.39, "mean_bonds_A": {"Al–O": 1.949, "Ga–O": 1.999, "Ga–O in tetrahedra": 1.846}, "electronic_permittivity_r2scan": 3.67, "share_of_exact_exchange": 0.272, "orbitals_of_the_edges_r2scan": {"valence": {"O 2p": 0.984, "Ga 3d": 0.011}, "conduction": {"O 2s": 0.313, "O 2p": 0.026, "Al 3s": 0.04, "Ga 4s": 0.609, "Ga 4p": 0.011}}, "gap_eV": {"r²SCAN": 3.155, "HSE06": 4.294, "dielectric-dependent hybrid": 5.246, "that hybrid with spin–orbit coupling": 5.247}, "structure_before_relaxing_A": {"symbols": ["O", "O", "O", "O", "O", "O", "O", "O", "O", "O", "O", "O", "Al", "Ga", "Ga", "Ga", "Ga", "Ga", "Ga", "Ga"], "cell": [[14.736743, 0.0, 0.0], [0.0, 3.039, 0.0], [3.402257, 0.0, 4.657351]], "positions": [[3.287746, 0.0, 1.010645], [10.656118, 1.5195, 1.010645], [13.053677, 0.0, 1.024617], [5.685306, 1.5195, 1.024617], [8.211023, 0.0, 1.234198], [15.579395, 1.5195, 1.234198], [9.927978, 0.0, 3.423153], [2.559606, 1.5195, 3.423153], [5.085323, 0.0, 3.632734], [12.453695, 1.5195, 3.632734], [14.851254, 0.0, 3.646706], [7.482883, 1.5195, 3.646706], [5.030906, 0.0, 0.027944], [12.399278, 1.5195, 0.027944], [13.108094, 0.0, 4.629407], [5.739723, 1.5195, 4.629407], [14.720306, 0.0, 1.79308], [7.351934, 1.5195, 1.79308], [3.418695, 0.0, 2.864271], [10.787067, 1.5195, 2.864271]]}, "structure_after_relaxing_A": {"symbols": ["O", "O", "O", "O", "O", "O", "O", "O", "O", "O", "O", "O", "Al", "Ga", "Ga", "Ga", "Ga", "Ga", "Ga", "Ga"], "cell": [[14.736743, 0.0, 0.0], [0.0, 3.039, 0.0], [3.432962, 0.0, 4.652883]], "positions": [[3.368711, 0.0, 0.991434], [10.654506, 1.5195, 1.024085], [13.08203, 0.0, 1.016661], [5.683119, 1.5195, 0.95898], [8.193188, -0.0, 1.232656], [15.615507, 1.5195, 1.220274], [9.892253, -0.0, 3.465422], [2.59702, 1.5195, 3.422], [5.134823, 0.0, 3.61963], [12.437249, 1.5195, 3.636368], [14.863628, -0.0, 3.646356], [7.541167, 1.5195, 3.656634], [5.032664, 0.0, 0.010195], [12.402279, 1.5195, 0.020639], [13.109894, -0.0, 4.644942], [5.801501, 1.5195, 4.635885], [14.74413, 0.0, 1.785835], [7.320147, 1.5195, 1.794078], [3.464988, 0.0, 2.856293], [10.758251, 1.5195, 2.89046]]}}], "superlattice": {"thicknesses_A": {"β-Al₀.₂₅Ga₁.₇₅O₃": 14.0, "β-Ga₂O₃": 14.1}, "atoms_held": [1, 4, 7, 10, 13, 16, 19, 22, 25, 28, 31, 34, 37, 40, 43, 46, 49, 52, 55, 58, 61, 64, 67, 70, 73, 76, 79, 82, 85, 88, 91, 94, 97, 100, 103, 106, 109, 112, 115, 118], "structure_before_relaxing_A": {"symbols": ["O", "O", "O", "O", "O", "O", "O", "O", "O", "O", "O", "O", "O", "O", "O", "O", "O", "O", "O", "O", "O", "O", "O", "O", "O", "O", "O", "O", "O", "O", "O", "O", "O", "O", "O", "O", "Al", "Al", "Al", "Ga", "Ga", "Ga", "Ga", "Ga", "Ga", "Ga", "Ga", "Ga", "Ga", "Ga", "Ga", "Ga", "Ga", "Ga", "Ga", "Ga", "Ga", "Ga", "Ga", "Ga", "O", "O", "O", "O", "O", "O", "O", "O", "O", "O", "O", "O", "O", "O", "O", "O", "O", "O", "O", "O", "O", "O", "O", "O", "O", "O", "O", "O", "O", "O", "O", "O", "O", "O", "O", "O", "Ga", "Ga", "Ga", "Ga", "Ga", "Ga", "Ga", "Ga", "Ga", "Ga", "Ga", "Ga", "Ga", "Ga", "Ga", "Ga", "Ga", "Ga", "Ga", "Ga", "Ga", "Ga", "Ga", "Ga"], "cell": [[14.736743, 0.0, 0.0], [0.0, 3.039, 0.0], [5.840818, 0.0, 28.029987]], "positions": [[3.368711, 0.0, 0.991434], [6.801673, 0.0, 5.644317], [10.234635, 0.0, 10.2972], [10.654506, 1.5195, 1.024085], [14.087468, 1.5195, 5.676968], [2.783687, 1.5195, 10.329851], [13.08203, 0.0, 1.016661], [1.778249, 0.0, 5.669544], [5.211211, 0.0, 10.322427], [5.683119, 1.5195, 0.95898], [9.116081, 1.5195, 5.611863], [12.549043, 1.5195, 10.264746], [8.193188, 0.0, 1.232656], [11.62615, 0.0, 5.885539], [15.059112, 0.0, 10.538422], [0.878764, 1.5195, 1.220274], [4.311726, 1.5195, 5.873157], [7.744688, 1.5195, 10.52604], [9.892253, 0.0, 3.465422], [13.325215, 0.0, 8.118305], [16.758177, 0.0, 12.771188], [2.59702, 1.5195, 3.422], [6.029982, 1.5195, 8.074883], [9.462944, 1.5195, 12.727766], [5.134823, 0.0, 3.61963], [8.567785, 0.0, 8.272513], [12.000747, 0.0, 12.925396], [12.437249, 1.5195, 3.636368], [15.870211, 1.5195, 8.289251], [4.56643, 1.5195, 12.942134], [14.863628, 0.0, 3.646356], [3.559847, 0.0, 8.299239], [6.992809, 0.0, 12.952122], [7.541167, 1.5195, 3.656634], [10.974129, 1.5195, 8.309517], [14.407091, 1.5195, 12.9624], [5.032664, 0.0, 0.010195], [8.465626, 0.0, 4.663078], [11.898588, 0.0, 9.315961], [12.402279, 1.5195, 0.020639], [1.098498, 1.5195, 4.673522], [4.53146, 1.5195, 9.326405], [13.109894, 0.0, 4.644942], [16.542856, 0.0, 9.297825], [5.239075, 0.0, 13.950708], [5.801501, 1.5195, 4.635885], [9.234463, 1.5195, 9.288768], [12.667425, 1.5195, 13.941651], [14.74413, 0.0, 1.785835], [3.440349, 0.0, 6.438718], [6.873311, 0.0, 11.091601], [7.320147, 1.5195, 1.794078], [10.753109, 1.5195, 6.446961], [14.186071, 1.5195, 11.099844], [3.464988, 0.0, 2.856293], [6.89795, 0.0, 7.509176], [10.330912, 0.0, 12.162059], [10.758251, 1.5195, 2.89046], [14.191213, 1.5195, 7.543343], [2.887432, 1.5195, 12.196226], [13.596307, 0.0, 14.975737], [17.022532, 0.0, 19.666183], [5.712014, 0.0, 24.356629], [6.227936, 1.5195, 14.975737], [9.654161, 1.5195, 19.666183], [13.080386, 1.5195, 24.356629], [8.630131, 0.0, 14.987246], [12.056356, 0.0, 19.677692], [15.482581, 0.0, 24.368138], [15.998502, 1.5195, 14.987246], [4.687984, 1.5195, 19.677692], [8.114209, 1.5195, 24.368138], [3.779103, 0.0, 15.195334], [7.205328, 0.0, 19.88578], [10.631553, 0.0, 24.576226], [11.147474, 1.5195, 15.195334], [14.573699, 1.5195, 19.88578], [17.999924, 1.5195, 24.576226], [5.508151, 0.0, 17.41241], [8.934376, 0.0, 22.102856], [12.360601, 0.0, 26.793302], [12.876523, 1.5195, 17.41241], [16.302748, 1.5195, 22.102856], [19.728973, 1.5195, 26.793302], [15.393866, 0.0, 17.620498], [18.820091, 0.0, 22.310944], [7.509573, 0.0, 27.00139], [8.025495, 1.5195, 17.620498], [11.45172, 1.5195, 22.310944], [14.877945, 1.5195, 27.00139], [10.42769, 0.0, 17.632007], [13.853915, 0.0, 22.322453], [17.28014, 0.0, 27.012899], [17.796061, 1.5195, 17.632007], [6.485543, 1.5195, 22.322453], [9.911768, 1.5195, 27.012899], [15.338312, 0.0, 13.972666], [4.027794, 0.0, 18.663112], [7.454019, 0.0, 23.353558], [7.969941, 1.5195, 13.972666], [11.396166, 1.5195, 18.663112], [14.822391, 1.5195, 23.353558], [8.685684, 0.0, 18.635078], [12.111909, 0.0, 23.325524], [15.538134, 0.0, 28.01597], [16.054056, 1.5195, 18.635078], [19.480281, 1.5195, 23.325524], [8.169763, 1.5195, 28.01597], [10.288217, 0.0, 15.770332], [13.714442, 0.0, 20.460778], [17.140667, 0.0, 25.151224], [17.656588, 1.5195, 15.770332], [6.34607, 1.5195, 20.460778], [9.772295, 1.5195, 25.151224], [13.73578, 0.0, 16.837412], [17.162005, 0.0, 21.527858], [5.851487, 0.0, 26.218304], [6.367409, 1.5195, 16.837412], [9.793634, 1.5195, 21.527858], [13.219859, 1.5195, 26.218304]]}, "structure_after_relaxing_A": {"symbols": ["O", "O", "O", "O", "O", "O", "O", "O", "O", "O", "O", "O", "O", "O", "O", "O", "O", "O", "O", "O", "O", "O", "O", "O", "O", "O", "O", "O", "O", "O", "O", "O", "O", "O", "O", "O", "Al", "Al", "Al", "Ga", "Ga", "Ga", "Ga", "Ga", "Ga", "Ga", "Ga", "Ga", "Ga", "Ga", "Ga", "Ga", "Ga", "Ga", "Ga", "Ga", "Ga", "Ga", "Ga", "Ga", "O", "O", "O", "O", "O", "O", "O", "O", "O", "O", "O", "O", "O", "O", "O", "O", "O", "O", "O", "O", "O", "O", "O", "O", "O", "O", "O", "O", "O", "O", "O", "O", "O", "O", "O", "O", "Ga", "Ga", "Ga", "Ga", "Ga", "Ga", "Ga", "Ga", "Ga", "Ga", "Ga", "Ga", "Ga", "Ga", "Ga", "Ga", "Ga", "Ga", "Ga", "Ga", "Ga", "Ga", "Ga", "Ga"], "cell": [[14.736743, 0.0, 0.0], [0.0, 3.039, 0.0], [5.840818, 0.0, 28.029987]], "positions": [[3.370388, 0.0, 0.977765], [6.801673, 0.0, 5.644317], [10.232445, -0.0, 10.296206], [10.652747, 1.5195, 1.017848], [14.087468, 1.5195, 5.676968], [2.790077, 1.5195, 10.317114], [13.079573, -0.0, 1.011238], [1.778249, 0.0, 5.669544], [5.208294, -0.0, 10.324969], [5.690092, 1.5195, 0.944148], [9.116081, 1.5195, 5.611863], [12.545466, 1.5195, 10.260719], [8.195339, 0.0, 1.225264], [11.62615, 0.0, 5.885539], [15.063867, 0.0, 10.545529], [0.878975, 1.5195, 1.216533], [4.311726, 1.5195, 5.873157], [7.742406, 1.5195, 10.522838], [9.890831, -0.0, 3.462817], [13.325215, 0.0, 8.118305], [16.818876, 0.0, 12.748432], [2.59624, 1.5195, 3.416356], [6.029982, 1.5195, 8.074883], [9.457418, 1.5195, 12.726509], [5.131808, -0.0, 3.614269], [8.567785, 0.0, 8.272513], [11.97872, -0.0, 12.938019], [12.434822, 1.5195, 3.635652], [15.870211, 1.5195, 8.289251], [4.60075, 1.5195, 12.943536], [14.862662, -0.0, 3.643974], [3.559847, 0.0, 8.299239], [7.006895, 0.0, 12.951477], [7.538958, 1.5195, 3.653265], [10.974129, 1.5195, 8.309517], [14.36108, 1.5195, 12.954909], [5.037876, 0.0, -0.002835], [8.465626, 0.0, 4.663078], [11.895596, -0.0, 9.312666], [12.399103, 1.5195, 0.013581], [1.098498, 1.5195, 4.673522], [4.533209, 1.5195, 9.31913], [13.109693, -0.0, 4.642227], [16.542856, 0.0, 9.297825], [5.261209, 0.0, 13.955768], [5.799251, 1.5195, 4.631172], [9.234463, 1.5195, 9.288768], [12.632589, 1.5195, 13.96106], [14.742599, -0.0, 1.780753], [3.440349, 0.0, 6.438718], [6.872915, -0.0, 11.092788], [7.323583, 1.5195, 1.788458], [10.753109, 1.5195, 6.446961], [14.18124, 1.5195, 11.091801], [3.462118, -0.0, 2.845294], [6.89795, 0.0, 7.509176], [10.322523, -0.0, 12.160377], [10.756835, 1.5195, 2.884995], [14.191213, 1.5195, 7.543343], [2.936505, 1.5195, 12.174731], [13.592377, -0.0, 14.989278], [17.022532, 0.0, 19.666183], [5.714278, 0.0, 24.357464], [6.231066, 1.5195, 14.982346], [9.654161, 1.5195, 19.666183], [13.074317, 1.5195, 24.369417], [8.632868, 0.0, 14.99207], [12.056356, 0.0, 19.677692], [15.485732, 0.0, 24.36521], [15.99113, 1.5195, 14.999474], [4.687984, 1.5195, 19.677692], [8.118325, 1.5195, 24.372072], [3.778147, -0.0, 15.202598], [7.205328, 0.0, 19.88578], [10.628393, -0.0, 24.570587], [11.14535, 1.5195, 15.19918], [14.573699, 1.5195, 19.88578], [18.002194, 1.5195, 24.579152], [5.51008, 0.0, 17.41572], [8.934376, 0.0, 22.102856], [12.300482, -0.0, 26.815031], [12.877121, 1.5195, 17.417808], [16.302748, 1.5195, 22.102856], [19.733794, 1.5195, 26.794227], [15.396583, 0.0, 17.624811], [18.820091, 0.0, 22.310944], [7.530789, 0.0, 26.988635], [8.02812, 1.5195, 17.621571], [11.45172, 1.5195, 22.310944], [14.84459, 1.5195, 27.000502], [10.428612, 0.0, 17.634937], [13.853915, 0.0, 22.322453], [17.266129, -0.0, 27.013543], [17.797348, 1.5195, 17.634778], [6.485543, 1.5195, 22.322453], [9.955299, 1.5195, 27.01999], [15.331416, -0.0, 13.981575], [4.027794, 0.0, 18.663112], [7.456893, 0.0, 23.356889], [7.974053, 1.5195, 13.979892], [11.396166, 1.5195, 18.663112], [14.821002, 1.5195, 23.360214], [8.68578, 0.0, 18.637941], [12.111909, 0.0, 23.325524], [15.517, -0.0, 28.011471], [16.056066, 1.5195, 18.638982], [19.480281, 1.5195, 23.325524], [8.203007, 1.5195, 27.997162], [10.289084, 0.0, 15.776383], [13.714442, 0.0, 20.460778], [17.140952, 0.0, 25.150204], [17.652662, 1.5195, 15.774122], [6.34607, 1.5195, 20.460778], [9.777449, 1.5195, 25.158671], [13.738345, 0.0, 16.847829], [17.162005, 0.0, 21.527858], [5.859283, 0.0, 26.219982], [6.368829, 1.5195, 16.843252], [9.793634, 1.5195, 21.527858], [13.172173, 1.5195, 26.239459]]}}, "run_times": ["r²SCAN relaxation of a strained layer in the DFT code, 2 runs (20 atoms): 19 to 32 s each on 16 vCPUs (AMD EPYC).", "r²SCAN bands and permittivity of a strained layer in the DFT code, 2 runs (20 atoms): 196 to 239 s each on 16 vCPUs (AMD EPYC).", "r²SCAN, HSE06, dielectric-dependent hybrid and spin–orbit levels of a strained layer in the DFT code, 2 runs (20 atoms): 39 to 56 s each on 16 vCPUs (AMD EPYC, Intel Xeon).", "r²SCAN relaxation of the superlattice (120 atoms): 295 s on 16 vCPUs (AMD EPYC)."]}